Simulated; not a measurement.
{"formula": "Y6Fe2Ge", "space_group": "Immm", "property": "orbital make-up of the electronic states", "method": {"name": "r²SCAN, with Löwdin's projections of the states", "program": "our DFT code", "known_error": "In our tests on 61 crystals, our DFT code and VASP agreed within 0.05 eV on a centre and 1 point on a share nine times in ten, but another choice of orbitals often changes a share by 10 to 60% of itself, and typically moves a centre by 0.1 eV, or by 0.3 for an early metal's d and 0.7 for a metal's p."}, "notes": ["Our DFT code projects the states on free atoms' orbitals, made orthogonal by Löwdin's method, and our own script averages over energy, so counts and shares are approximate.", "A shell's centre is the mean energy of the middle 80% of its filled states, over all its element's atoms, and its marks are the means around their 10% and 90% points. Its count includes its share of the bonds, so a formally empty shell has one too.", "Energies are from the Fermi level, and states are counted down to −12 eV, or −17 for Y 4d, Ge 4s and Ge 4p. A shell may have gaps between its marks, so its centre is a mean and needn't be a level. Weight in a distant band can pull a mark far out, and the centre too.", "Densities of states are of both spins, and are converged to about 5%, except beside narrow peaks and in dips. Those at the Fermi level are averaged over about 0.1 eV, so beside a steep edge they take in its tail.", "The rest of the states lies in shells that aren't named, such as most elements' outer s, or in no orbital, as between the atoms. Most metals' empty p shells aren't projected on, so their neighbours' counts and shares take in part of that weight.", "The d shell of Y is wide enough to take in part of the neighbours' states, so its weight in the filled states and at the Fermi level can be too high.", "The remaining notes are on the crystal's structure and ground state.", "r²SCAN puts the magnetic metals Cr, Fe and Co too low in energy beside many of their compounds, so one that has been made can seem unstable, most of all where that element is among its competing phases.", "r²SCAN can give a metal moments that are too large, or that the real one lacks, and can choose the wrong order."], "structure": {"cell": {"a": 9.565, "b": 9.621, "c": 9.92}, "sites": [["Y", "8l", 0, 0.2984, 0.2385], ["Y", "8m", 0.2008, 0, 0.1818], ["Y", "8n", 0.2709, 0.32, 0], ["Fe", "4g", 0, 0.1201, 0], ["Fe", "4i", 0, 0, 0.3911], ["Ge", "2b", 0, 0.5, 0.5], ["Ge", "2d", 0.5, 0, 0.5]], "relaxed_in": "r²SCAN", "starting_structure": "a guess, made by putting other elements into a known structure and scaling its cell"}, "values": {"filled_shells": {"Y 4d": {"electrons_per_atom": 2.1, "centre_eV": -1.49, "lower_mark_eV": -3.3, "upper_mark_eV": -0.3}, "Fe 3d": {"electrons_per_atom": 6.8, "centre_eV": -2.23, "lower_mark_eV": -3.5, "upper_mark_eV": -0.7}, "Ge 4s": {"electrons_per_atom": 1.4, "centre_eV": -8.45, "lower_mark_eV": -8.7, "upper_mark_eV": -6.8}, "Ge 4p": {"electrons_per_atom": 3.2, "centre_eV": -2.29, "lower_mark_eV": -3.5, "upper_mark_eV": -1.0}}, "states_at_the_fermi_level_per_eV_per_atom": 0.52, "mean_states_per_eV_per_atom_in_ranges_from_the_fermi_level": {"−1.5 to 0 eV": 0.93, "−0.3 to 0 eV": 0.72, "0 to 0.3 eV": 0.63, "0 to 1.5 eV": 1.2}, "shares_at_the_fermi_level_percent": {"Y 4d": 64, "Fe 3d": 17, "Ge 4p": 3, "the rest": 15}, "states_at_the_fermi_level_per_eV_per_atom_of_its_element": {"Y 4d": 0.5, "Fe 3d": 0.41, "Ge 4s": 0.023, "Ge 4p": 0.13}}, "ground_state": {"method": "r²SCAN", "program": "our DFT code", "energy_above_hull_meV_per_atom": 117, "magnetic_order": "antiferromagnetic"}, "notes_on_the_results": {"notes": ["Within 1.5 eV of the Fermi level the density of states, per eV and atom and averaged over about 0.1 eV, is highest (1.78) at +1.20 eV. Within 1.5 eV of the Fermi level it is lowest (0.52) at the Fermi level."]}, "run_times": {"this_property": ["Our DFT code, r²SCAN single point with density of states (36 atoms, 4×4×4 k-mesh, 7×7×7 k-mesh for the density of states, spin-polarised): 7.7 min on 16 vCPUs (AMD EPYC)."]}}